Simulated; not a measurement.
{"formula": "C6H12K2MnN8O16", "space_group": "P-1", "property": "band gap", "method": {"name": "HSE06, without phonons or spin–orbit coupling", "program": "dft", "known_error": "In our tests on eight chalcogenides of divalent manganese, HSE06 missed the measured gap by 0.3 eV on average, and was about 1 eV too narrow in the one oxide."}, "notes": ["The least direct gap is taken within one spin.", "Coordinates of k are in the reciprocal axes of the conventional cell.", "The remaining notes are on the crystal's structure and ground state.", "r²SCAN+U+rVV10 can choose the wrong magnetic order, or give one to a crystal that really has none."], "caution": "The crystal's structure or ground state is in some doubt; see the notes after the results.", "values": {"band_gap_eV": 2.38, "gap_type": "indirect, but nearly direct", "valence_top_at": "Γ", "conduction_bottom_at": "zone-boundary point k = (0, 0, 0.5)", "least_direct_gap_eV": 2.4, "least_direct_gap_at": "zone-boundary point k = (0, 0, 0.5)", "sizes_of_the_largest_moments_within_atomic_spheres_μB": {"Mn": 4.26}}, "structure": {"cell": {"a": 7.233, "b": 8.001, "c": 8.282, "alpha": 85.65, "beta": 79.15, "gamma": 78.51}, "sites": [["K", "2i", 0.0307, 0.2472, 0.4701], ["Mn", "1a", 0, 0, 0], ["C", "2i", 0.1901, 0.5818, 0.0248], ["C", "2i", 0.2874, 0.6847, 0.9], ["C", "2i", 0.4127, 0.5522, 0.8051], ["O", "2i", -0.0036, 0.2081, 0.8141], ["O", "2i", 0.0036, 0.4724, 0.7361], ["O", "2i", 0.1507, 0.1215, 0.1432], ["O", "2i", 0.2416, 0.9398, 0.5316], ["O", "2i", 0.2648, 0.8462, 0.8814], ["O", "2i", 0.3407, 0.5625, 0.3922], ["O", "2i", 0.412, 0.2859, 0.3716], ["O", "2i", 0.4658, 0.934, 0.2252], ["N", "2i", 0.0586, 0.6333, 0.1619], ["N", "2i", 0.2544, 0.412, 0.0002], ["N", "2i", 0.3873, 0.3953, 0.8686], ["N", "2i", 0.4399, 0.4321, 0.3273], ["H", "2i", 0.1889, 0.231, 0.0965], ["H", "2i", 0.27, 0.0454, 0.1669], ["H", "2i", 0.3034, 0.9021, 0.6252], ["H", "2i", 0.3446, 0.9262, 0.4356], ["H", "2i", 0.4371, -0.0039, 0.81], ["H", "2i", 0.5204, 0.8151, 0.1926]], "relaxed_in": "r²SCAN+U+rVV10 (U = 1.7 eV on Mn)", "starting_structure": "a measured one from the Crystallography Open Database"}, "ground_state": {"method": "r²SCAN+U+rVV10", "program": "dft", "energy_above_hull_meV_per_atom": 414, "band_gap_eV": 1.39, "magnetic_order": "ferromagnetic", "kind_of_order_is_decided_in_this_method": false}, "notes_on_the_results": {"notes": ["Both edges belong to the majority spin.", "The remaining notes are on the crystal's structure and ground state.", "The magnetic order is undecided, since the lowest states are too close to rank with confidence. The spins lie 7.2 Å or more apart and hardly couple, so they would be paramagnetic at all but the lowest temperatures.", "The gap depends on the order: in r²SCAN+U+rVV10 and on the same k-points, another state, with opposed spins and no net moment, has a gap that is 0.07 eV wider."]}, "run_times": {"this_property": ["HSE06 single point with band energies (45 atoms, 3×3×3 k-mesh, bands at 8 k-points, spin-polarised): 70 s on 32 vCPUs (AMD EPYC)."]}}